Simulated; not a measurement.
{"formula": "V2ReRu", "space_group": "P4/mmm", "property": "relaxed structure and formation energy", "method": {"name": "r²SCAN", "program": "our DFT code", "known_error": "On magnetic metals in our tests, it missed measured formation enthalpies by 0.08 eV per atom and volumes by 2% on average. Its competing phases and elements may have used any of our builds. Put on one zero, their energies agreed within 0.13 meV per atom in nine of ten, but about one magnetic run in fifty ended in another state."}, "notes": ["A learned potential took the relaxation's first steps, and DFT finished it. No distortion of lower symmetry was looked for, except any that an order of spins or orbitals brings, so the crystal may be unstable against one.", "The values with spin–orbit coupling rest on a further run, with no atom moved and the spins started along c. All the others leave it out. In our tests on six compounds, our DFT code and VASP differed by 0.01 eV per atom on average in the coupling's effect on the formation energy.", "The hull is built from a list of measured and predicted phases of these elements, in the same method. Most of those were relaxed by a learned potential and then loosely by DFT, which in a few left the potential's cell as it was.", "In our tests the cohesive energies of 22 transition metals missed by 0.4 eV per atom on average, and a compound carries its elements' errors in proportion.", "The states at the Fermi level are averaged over about 0.1 eV.", "The formation energy is relative to bcc V, hcp Re and hcp Ru."], "caution": "Some of these results are doubtful; see the notes after them.", "values": {"formation_energy_eV_per_atom": -0.38, "energy_above_hull_meV_per_atom": 5, "cohesive_energy_eV_per_atom": 6.18, "band_gap_eV": 0.0, "states_at_fermi_level_per_eV_per_atom": 0.84, "unenhanced_sommerfeld_coefficient_mJ_per_K2_per_mol_of_atoms": 1.97, "density_g_per_cm3": 11.88, "volume_Å3_per_atom": 13.6, "magnetic_order": "ferromagnetic", "kind_of_order_is_decided_in_this_method": false, "net_moment_μB_per_formula_unit": 0.64, "formation_energy_with_spin_orbit_eV_per_atom": -0.367, "band_gap_with_spin_orbit_eV": 0.0, "states_at_fermi_level_with_spin_orbit_per_eV_per_atom": 0.86, "dimensions_of_bonding": 3, "is_polar": false, "nearest_neighbours_Å": {"V–Re": 2.59, "V–Ru": 2.61}, "neighbours": {"V": "4 Re at 2.59 Å, 4 Ru at 2.61 Å and 6 V (1 at 2.98, 4 at 3.00 and 1 at 3.05 Å)", "Re": "8 V at 2.59 Å, 4 Re at 3.00 Å and 2 Ru at 3.01 Å", "Ru": "8 V at 2.61 Å, 4 Ru at 3.00 Å and 2 Re at 3.01 Å"}, "lowest_mixture_of_other_formulas": [{"formula": "V5Re4Ru", "space_group": "P4/mmm", "share_of_atoms": 0.625, "formation_energy_eV_per_atom": -0.418, "structure_is_from": "OQMD"}, {"formula": "V3Ru5", "space_group": "Pbam", "share_of_atoms": 0.188, "formation_energy_eV_per_atom": -0.29, "structure_is_by_analogy": true}, {"formula": "V5Ru3", "space_group": "Cmmm", "share_of_atoms": 0.188, "formation_energy_eV_per_atom": -0.367, "structure_is_from": "Alexandria"}], "energy_above_that_mixture_meV_per_atom": 5}, "structure": {"cell": {"a": 3.005, "c": 6.025}, "sites": [["V", "2g", 0, 0, 0.247], ["Re", "1c", 0.5, 0.5, 0], ["Ru", "1d", 0.5, 0.5, 0.5]], "relaxed_in": "r²SCAN", "before_relaxation": {"source": "a calculated one from the Open Quantum Materials Database", "space_group": "P4/mmm", "cell": {"a": 3.009, "c": 6.034}, "sites": [["V", "2g", 0, 0, 0.2454], ["Re", "1c", 0.5, 0.5, 0], ["Ru", "1d", 0.5, 0.5, 0.5]]}}, "notes_on_the_results": {"notes": ["Another structure of this formula, one from the Materials Project in space group Fm-3m, lies 16 meV per atom above the crystal.", "The relaxed crystal is itself among the listed phases, one from OQMD.", "The magnetic order is undecided, since the lowest states are too close to rank with confidence. DFT often gives a metal weak moments that the real one lacks, so this one's may not be real."]}, "run_times": {"relaxation_and_ground_state": ["The learned potential PET-OMat, first guess at the structure, which DFT may not use (4 atoms): 13 s on 4 vCPUs (AMD EPYC).", "Our DFT code, r²SCAN single point, 14 runs: from 7 s (4 atoms, 810 k-points, light settings) to 55 s (8 atoms, 400 k-points, spin-polarised, light settings) on 4 vCPUs (Intel Xeon), summing to 5.0 min.", "Our DFT code, r²SCAN single point, 2 runs (8 atoms, 400 k-points, spin-polarised, light settings): 11 to 12 s each on 16 vCPUs (Intel Xeon).", "Our DFT code, r²SCAN relaxation, 2 runs (4 atoms, 648 k-points, 5 steps): 11 s and 21 s (spin-polarised) on 4 vCPUs (Intel Xeon).", "Our DFT code, r²SCAN relaxation, 2 runs (4 atoms, 3,872 k-points): 14 s (4 steps) and 16 s (spin-polarised, 5 steps) on 16 vCPUs (Intel Xeon).", "Our DFT code, r²SCAN single point (8 atoms, 392 k-points, spin-polarised, light settings): 59 s on 4 vCPUs (Intel Xeon).", "Our DFT code, r²SCAN single point with band energies (4 atoms, 3,872 k-points, bands at 364 k-points, spin-polarised): 15 s on 16 vCPUs (Intel Xeon).", "Our DFT code, r²SCAN single point with density of states (4 atoms, 2,744 k-points, spin-polarised): 38 s on 4 vCPUs (Intel Xeon).", "Our DFT code, r²SCAN+SOC single point with density of states (4 atoms, 2,744 k-points): 33 s on 16 vCPUs (Intel Xeon).", "Together these used 56 vCPU-minutes."]}}